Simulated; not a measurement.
{"material": "perovskite CaTiO₃ with 2 Y for Ca and 1 Ca vacancy in 8 formula units, in the lowest arrangement found, stress-free", "wanted": "its permittivity, soft modes and gap, as a capacitor's dielectric", "series": ["perovskite ATiO₃ with 2 Y for A and 1 A vacancy in 8 formula units, in the lowest arrangement found, stress-free: A changes", "perovskite CaTiO₃ with 2 M for Ca and 1 Ca vacancy in 8 formula units, in the lowest arrangement found, stress-free: M changes"], "method": "Plane-wave PAW DFT in VASP 6.6.1 (a patched build, r10), at 0 K and without spin, in a neutral periodic cell, Ca₅Y₂Ti₈O₂₄. It has a cutoff of 600 eV, mostly the GW potentials, a correction for Pulay stress, and 8 k-points, moved a quarter of a step off Γ. The learned potential PET-MAD relaxed all 6 distinct arrangements of the added and missing atoms. It then searched for distortions from 190 shaken starts, and PBEsol relaxed its lowest 6 minima and went on from the lowest. The arrangements had two searches, of which the second and longer favoured symmetric ones, and replaced the first only if PBEsol put it 3 meV per formula unit lower. As the cell repeats, its added Y atoms form endless rows of sites under 4 Å apart. Each functional relaxed the atoms and the lattice itself, and went on downhill wherever a vibration at Γ was unstable, alone or with a strain, whose stiffness was taken from the learned potential. So only distortions with this cell's period were tried. Force constants are by central differences: along all 114 directions in PBEsol, and along the soft and polar ones (16 in r²SCAN+rVV10 and 16 in the LDA) in the others, with PBEsol's between the rest. Optical permittivities and Born charges are by perturbation theory, which VASP doesn't have for meta-GGAs. So each permittivity that is labelled r²SCAN+rVV10 has that functional's structure and forces, but PBEsol's optical part and Born charges on that structure. For fields of 1 MV/cm, the atoms are relaxed at fixed strain under the field's forces on their zero-field Born charges, with the symmetry that the field leaves. Gaps are on a finer mesh through Γ. A hybrid's is for the r²SCAN+rVV10 structure, as PBEsol's gap there plus the hybrid's change from it on a coarse mesh. The dielectric-dependent hybrid is PBE0 with its share of exact exchange set to 1 over PBEsol's mean optical permittivity there.", "definitions": "Permittivities are relative and at fixed strain, for one domain with classical ions at 0 K, and have no part from moving walls, hopping defects or carriers. a, b and c are the conventional axes of the ideal perovskite structure, as this cell deforms them. Where it shears them, values along a, b and c are along the three perpendicular directions that lie nearest to them. A mean is a third of the trace. A numerical range is for every force constant being 0.1 eV/Å² stiffer or softer, and a permittivity is given as over a value where a direction that carries a dipole is too flat to resolve. The permittivity between two fields is the change in electric displacement over the change in field, each applied to the relaxed cell. An axis's soft mode is the lowest transverse vibration that gives at least a tenth of the ions' permittivity along it, or else the one that gives most. Where several give about a tenth, a slight change in the forces can change which that is. A negative frequency is an imaginary one. A polar distortion is one that allows a polarisation which the ions on their ideal sites wouldn't, and may be only a dopant's off-centring. Shifts are from the nearest ideal sites, less the anions' mean shift. Their polarisation has no part from the electrons, and includes that of the atoms that move around a dopant or vacancy, which isn't ferroelectricity. Space groups hold within 0.012 Å, and coordinations are Hoppe's effective ones. A cell's framework is the bonds of the cations on Ti's sites, up to 1.3 times each one's mean length. The cell counts as its phase while it keeps most of the ideal framework's bonds, gains few others, and keeps roughly its shape, so it may be tilted, distorted, or rebuilt around a dopant.", "known_errors": ["Against measurements, where the first method is judged by marks that were set beforehand. In these checks alone, a cell with any polar distortion counts as having a 1/ε of 0, since none of the measured crystals is ferroelectric.", "1/ε of titanates and KTaO₃ at room temperature, in r²SCAN+rVV10, PBEsol and the LDA: 5 values are off by a mean 46%, 61% and 32%, or with signs −43%, −61% and −12% (mark 20%). That misses. Scored again afterwards, with each polar cell's own permittivity: 5 values are off by a mean 36%, 42% and 32%, or with signs −33%, −41% and −12%.", "1/ε of rutile, titanates and BaZrO₃ under 50 K, in r²SCAN+rVV10, PBEsol and the LDA: 6 values are off by a mean 32%, 49% and 31%, or with signs −27%, −49% and −2.7% (mark 20%). That misses.", "1/ε between undoped oxides or their axes, in r²SCAN+rVV10, PBEsol and the LDA: 20 changes are off by 23%, 24% and 26% of their mean size (mark 50%); the sign is right in 20, 20 and 20 of 20 (mark 80%). That passes. Scored again afterwards, with each polar cell's own permittivity: 20 changes are off by 24%, 26% and 26% of their mean size; the sign is right in 20, 19 and 20 of 20.", "1/ε with doping or alloying, in rutile, perovskites and MgO, where Al in rutile has only a sign, in r²SCAN+rVV10, PBEsol and the LDA: 7 changes are off by 132%, 122% and 136% of their mean size (mark 50%); the sign is right in 8, 5 and 7 of 10 (mark 80%). That misses. Scored again afterwards, with each polar cell's own permittivity: 7 changes are off by 62%, 72% and 63% of their mean size; the sign is right in 8, 6 and 7 of 10.", "Whether a crystal, alloy or strained film is ferroelectric when cold, in r²SCAN+rVV10, PBEsol and the LDA: it's right in 17, 15 and 17 of 19 (mark 80%). That passes.", "SrTiO₃'s permittivity between ±1 MV/cm at room temperature, from a fit that is probably extrapolated, and which of two directions in rutile a field lowers more, in r²SCAN+rVV10, PBEsol and the LDA: 1 value is off by 39%, 54% and 17%, or with signs 39%, 54% and 17% (mark 30%); the sign is right in 1, 1 and 1 of 1 (mark 100%). That misses.", "Undoped oxides' soft modes at room temperature, in r²SCAN+rVV10, PBEsol and the LDA: 11 values are off by a mean 17%, 27% and 15%, or with signs −14%, −27% and −9% (mark 15%). That misses.", "Undoped oxides' lattice constants at room temperature, in r²SCAN+rVV10, PBEsol and the LDA: 12 values are off by a mean 0.2%, 0.3% and 1.2%, or with signs −0.2%, −0.3% and −1.2% (mark 0.5%). That passes.", "Undoped oxides' optical permittivity, which for the first method is PBEsol's on its structure, in r²SCAN+rVV10, PBEsol and the LDA: 7 values are off by a mean 15%, 16% and 15%, or with signs 15%, 16% and 15% (mark 10%). That misses.", "Undoped oxides' gaps, mostly optical ones, in HSE06, the dielectric-dependent hybrid, r²SCAN+rVV10, PBEsol and the LDA: 18 values are off by a mean 8%, 6%, 29%, 42% and 40%, or with signs −2.6%, 3.0%, −29%, −42% and −40% (mark 10%); 11 changes are off by 38%, 20%, 38%, 48% and 43% of their mean size (mark 50%); the sign is right in 10, 11, 10, 9 and 10 of 11 (mark 80%). That passes.", "Undoped CaTiO₃'s permittivity in r²SCAN+rVV10 is about 290 to 590 along its axes, against a measured 170 at room temperature (quoted by Železný and others).", "A ferroelectric cell's permittivity is that of one frozen domain. So a dopant or strain that makes it more polar can lower it here, and yet raise it at room temperature, by bringing the Curie point nearer. No such permittivity has a check against measurements.", "A finer k-mesh moved a soft mode's force constant by up to 0.1 eV/Å² in rutile, anatase and SrTiO₃, which is about 3% of a permittivity of 100, and 30% of one of 1,000. Equivalent axes can differ by as much. Four cases were repeated whole on finer meshes, which moved their gaps by under 1%.", "In the first 63 repeats in Quantum ESPRESSO, with other potentials, PBEsol's 1/ε differed by a median 3%. Soft crystals differed more: KTaO₃'s permittivity was about 330 here and 2,500 there, and BaO's 109 and 75.", "A doped cell is one arrangement, and not an average over them. So the arrangement, and the cell's shape, can decide the sign of a change, and of a trend with the share.", "The learned potential slightly favours polar forms. Of the first 135 cells that were searched again from another seed, two ended lower, by 1 and 4 meV per formula unit. "], "doubts": ["Some of these results are doubtful; see the notes after them."], "static_permittivity_along_a_b_c": {"r²SCAN+rVV10": [158, 90.2, 59.6], "PBEsol": [188, 97.3, 60.6], "LDA": [103, 82.4, 63.4]}, "mean_static_permittivity": {"r²SCAN+rVV10": 103, "PBEsol": 115, "LDA": 82.9}, "optical_permittivity_along_a_b_c": {"PBEsol on the r²SCAN+rVV10 structure": [6.17, 5.98, 6.06], "PBEsol": [6.17, 5.96, 6.05], "LDA": [6.22, 6.03, 6.18]}, "along a (the most polarisable axis in PBEsol)": {"static_permittivity's_numerical_range": {"r²SCAN+rVV10": [147, 172], "PBEsol": [171, 209], "LDA": [98.3, 108]}, "permittivity_between_fields_of_±1_MV_per_cm": {"r²SCAN+rVV10": 115, "PBEsol": 124, "LDA": 92.4}, "polarisation_gained_in_each_field_uC_per_cm2": {"r²SCAN+rVV10": [10.12, 10.12], "PBEsol": [10.9, 10.9], "LDA": [8.09, 8.09]}, "energy_stored_in_each_field_J_per_cm3": {"r²SCAN+rVV10": [4.42, 4.42], "PBEsol": [4.58, 4.58], "LDA": [3.81, 3.81]}}, "soft_mode_along_a_b_c_per_cm": {"r²SCAN+rVV10": [86, 123, 158], "PBEsol": [78, 117, 154], "LDA": [104, 126, 160]}, "its_share_of_the_ions'_permittivity": {"r²SCAN+rVV10": [0.56, 0.45, 0.14], "PBEsol": [0.65, 0.47, 0.12], "LDA": [0.23, 0.36, 0.15]}, "the_cell's_lowest_and_highest_optical_vibration_per_cm": {"PBEsol": [78, 806]}, "gap_eV": {"r²SCAN+rVV10": 2.98, "PBEsol": 2.59, "LDA": 2.58, "HSE06": 4.14, "dielectric-dependent hybrid": 4.1}, "dielectric-dependent_hybrid's_share_of_exact_exchange": 0.165, "space_group": {"r²SCAN+rVV10": "Pm, with a polar distortion", "PBEsol": "Pm, with a polar distortion", "LDA": "Pm, with a polar distortion"}, "a_b_c_A": {"r²SCAN+rVV10": [3.793, 3.793, 3.823], "PBEsol": [3.786, 3.789, 3.819], "LDA": [3.753, 3.755, 3.779]}, "angles_deg": {"r²SCAN+rVV10": [91.3, 90.0, 90.0], "PBEsol": [91.4, 90.0, 90.0], "LDA": [91.5, 90.0, 90.0]}, "volume_per_formula_unit_A3": {"r²SCAN+rVV10": 54.99, "PBEsol": 54.77, "LDA": 53.22}, "mean_polar_shift_of_Ti_along_a_b_c_A": {"r²SCAN+rVV10": [0.0, -0.042, 0.087], "PBEsol": [0.0, -0.045, 0.09], "LDA": [0.0, -0.035, 0.07]}, "polarisation_of_the_ions'_shifts_by_formal_charges_uC_per_cm2": {"r²SCAN+rVV10": 19.3, "PBEsol": 20.1, "LDA": 17.2}, "mean_angle_at_the_anions_that_join_octahedra_deg": {"r²SCAN+rVV10": 152.3, "PBEsol": 151.9, "LDA": 151.7}, "what_explains_them_in_r²SCAN+rVV10": {"by_element": {"Y": {"mean_bond_A": 2.38, "shortest_bond_A": 2.28, "coordination": 7.8, "largest_shift_A": 0.36, "mean_PBEsol_born_charge_along_a_b_c_e": [3.65, 3.91, 3.9]}, "Ca": {"mean_bond_A": 2.448, "shortest_bond_A": 2.297, "coordination": 7.5, "largest_shift_A": 0.32, "mean_PBEsol_born_charge_along_a_b_c_e": [2.43, 2.39, 2.5]}, "Ti": {"mean_bond_A": 1.945, "shortest_bond_A": 1.822, "coordination": 5.8, "largest_shift_A": 0.17, "mean_PBEsol_born_charge_along_a_b_c_e": [6.79, 6.42, 6.49]}, "O": {"largest_shift_A": 0.54, "mean_PBEsol_born_charge_along_a_b_c_e": [-3.07, -2.96, -3.01]}}, "framework's_bonds": {"ideal": 48, "lost": 0, "new": 0}, "valence_edge": {"over_the_mean_potential_at_the_oxygen_cores_eV": 121.91, "elements'_shares": {"O": 0.95}}, "conduction_edge": {"over_the_mean_potential_at_the_oxygen_cores_eV": 124.89, "elements'_shares": {"Ti": 0.93, "O": 0.05}}}, "changes": {"from": "perovskite CaTiO₃, stress-free", "1000 over the mean static permittivity": {"r²SCAN+rVV10": 7.7, "PBEsol": 8.5, "LDA": 6.9, "methods_agree_on_the_sign": "yes", "note": "In PBEsol this change is only an estimate, since a direction in the cell that it's compared with is too flat to resolve. With a force constant of 0.02 eV/Å² there, 1000 over that cell's permittivity is 0.2, but it could be from 0 to 0.9."}, "the permittivity between fields of ±1 MV/cm along the most polarisable axis": {"r²SCAN+rVV10": -76.0, "PBEsol": -84.0, "LDA": -56.6, "methods_agree_on_the_sign": "yes"}, "the gap, in eV": {"r²SCAN+rVV10": 0.14, "PBEsol": 0.16, "LDA": 0.16, "HSE06": 0.17, "dielectric-dependent hybrid": 0.24, "methods_agree_on_the_sign": "yes"}}, "r²SCAN+rVV10_structure": {"cell_A": [[7.586, 0.0, 0.0], [0.0, 7.586, -0.087], [0.0, -0.087, 7.645]], "fractional_positions": {"Y": "0.0000 0.9644 0.0208; 0.0000 0.4752 0.0341", "Ca": "0.0000 0.9815 0.5319; 0.0000 0.4777 0.5179; 0.5000 0.0283 0.9829; 0.5000 0.5102 0.9793; 0.5000 0.5221 0.4834", "Ti": "0.2549 0.2397 0.2621; 0.2546 0.2484 0.7512; 0.2563 0.7544 0.2637; 0.2534 0.7464 0.7507; 0.7451 0.2397 0.2621; 0.7454 0.2484 0.7512; 0.7437 0.7544 0.2637; 0.7466 0.7464 0.7507", "O": "0.2798 0.2988 0.9952; 0.0000 0.2171 0.1900; 0.2753 0.9992 0.1869; 0.1989 0.2172 0.4954; 0.0000 0.3102 0.7812; 0.2024 0.0033 0.7946; 0.1957 0.7068 0.9957; 0.0000 0.8049 0.2773; 0.2021 0.5012 0.2818; 0.2837 0.7855 0.4991; 0.0000 0.7241 0.7033; 0.2923 0.5027 0.7042; 0.7202 0.2988 0.9952; 0.5000 0.2871 0.2797; 0.7247 0.9992 0.1869; 0.8011 0.2172 0.4954; 0.5000 0.2120 0.7295; 0.7976 0.0033 0.7946; 0.8043 0.7068 0.9957; 0.5000 0.7009 0.2179; 0.7979 0.5012 0.2818; 0.7163 0.7855 0.4991; 0.5000 0.7769 0.8097; 0.7077 0.5027 0.7042"}}, "notes_on_the_results": {"doubts": ["In r²SCAN+rVV10, PBEsol and the LDA the cell is polar, so its permittivity may be a frozen ferroelectric's, and far from that at room temperature."]}, "run_times": ["a search with the learned potential PET-MAD (39 atoms): 235 s on 16 vCPUs (AMD EPYC).", "a search with the learned potential PET-MAD (39 atoms): 257 s on 32 vCPUs (AMD EPYC).", "PBEsol relaxation in VASP, 7 runs (39 atoms): 226 to 392 s each on 32 vCPUs (AMD EPYC, Intel Xeon).", "PBEsol forces on displaced atoms in VASP, 8 runs (39 atoms): 980 to 2,218 s each on 32 vCPUs (AMD EPYC, Intel Xeon).", "r²SCAN+rVV10 relaxation in VASP (39 atoms): 1,052 s on 32 vCPUs (Intel Xeon).", "PBEsol permittivity and Born charges by perturbation theory in VASP, 2 runs (39 atoms): 2,612 to 3,247 s each on 32 vCPUs (Intel Xeon).", "r²SCAN+rVV10 forces on displaced atoms in VASP, 4 runs (39 atoms): 727 to 1,206 s each on 32 vCPUs (AMD EPYC).", "r²SCAN+rVV10 relaxation under constant forces in VASP, 2 runs (39 atoms): 1,073 to 1,331 s each on 32 vCPUs (AMD EPYC, Intel Xeon).", "r²SCAN+rVV10 levels on a fine mesh in VASP (39 atoms): 603 s on 32 vCPUs (AMD EPYC).", "PBEsol relaxation under constant forces in VASP (39 atoms): 674 s on 32 vCPUs (AMD EPYC).", "PBEsol levels on a fine mesh in VASP, 2 runs (39 atoms): 438 to 529 s each on 32 vCPUs (AMD EPYC).", "LDA relaxation in VASP (39 atoms): 206 s on 32 vCPUs (Intel Xeon).", "LDA forces on displaced atoms in VASP, 2 runs (39 atoms): 983 to 1,338 s each on 32 vCPUs (AMD EPYC).", "LDA permittivity and Born charges by perturbation theory in VASP (39 atoms): 1,568 s on 32 vCPUs (AMD EPYC).", "LDA relaxation under constant forces in VASP (39 atoms): 384 s on 32 vCPUs (AMD EPYC).", "LDA levels on a fine mesh in VASP (39 atoms): 441 s on 32 vCPUs (AMD EPYC).", "HSE06 single point in VASP (39 atoms): 892 s on 32 vCPUs (Intel Xeon).", "dielectric-dependent hybrid single point in VASP (39 atoms): 941 s on 32 vCPUs (AMD EPYC)."]}